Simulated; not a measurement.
{"film": "amorphous In–Zn oxide (In:Zn = 1:2)", "defect": "one added F", "series": "Added F atoms in amorphous In–Zn oxide (In:Zn = 1:2), from site to site", "method": "Plane-wave PAW DFT in our DFT code, at the one k-point (¼, ¼, ¼) and at the film's own fixed lattice. r²SCAN found the structures, with the middle of a smooth cutoff at 330 eV in the searches and then at 540 eV. HSE06, DD-PBE0 and HISS are single points at those structures, at 510 eV. DD-PBE0 has 1/ε∞ = 0.249 of exact exchange, by the film's calculated ε∞, and HISS is a double range-separated hybrid. An even number of electrons was relaxed without spin, and then tested for a lower magnetic state in r²SCAN, but not in the hybrids. \"HSE06, relaxed\" is no single point, but has each structure converged again in HSE06. At each charge DFT relaxed starting structures about the site. Where a first round of those gave a form of the wanted sort, with an even number of electrons, a learned potential proposed more. The lowest form of that sort was taken, which needn't be the lowest in the cell. Where hops were searched, it then settled, step by step, into any lower minimum that it reaches with its charge kept, either over less than 0.2 eV or, if that minimum is no hop away, by a way no higher than its lowest hop. The film wasn't annealed about it. Only the ion F⁻ was searched, between the film's atoms or in the place of an O that it pushes out. The first starts lay within about 3.5 Å of the chosen O, and were followed wherever they relaxed to. A formation energy has the Fermi level at the same method's conduction edge, counts F from ½F₂ at rest, and has Kumagai and Oba's correction for a charge's images. The edges are from a 2×2×2 mesh through Γ. Electrons that spread over more than a quarter of the atoms are the band's, and give no value. Atoms' charges and spins, lengths and harmonic wavenumbers are r²SCAN's, the last with all but the defect's own atoms held. A free energy adds the ideal gases, those atoms' modes and an O₂'s spin states, less the chosen O's three modes for each O of the film that those atoms include or replace, and no other change in the film's vibrations or edges. To see whether the glass itself had relaxed, each of r²SCAN's forms was undone and relaxed, which can miss a gain. A form one hop away wasn't, and may include one. It's the end of a hop that was recorded, and others may end lower. In, Ga and Zn count as bonded to O, F or N within 2.65, 2.35 and 2.5 Å, and to Cl within 0.35 more. Two anions are bonded within 2.1 Å, or 2.3 with Cl. A metal's count of O leaves out an added O₂. Its bond to O is broken or made if it passes that length by 0.15 Å on both sides. Coordinates are in Å from the middle of the defect's anions, or from the O that has most of a lone hole, as are a form's distances to the chosen site and to other forms. The film's change leaves out any atom that is added or taken out, with its bonds.", "film's_making": "The film is modelled by 7 cubic, periodic and stoichiometric cells of 156 atoms, with no surface and no hydrogen of their own. A learned potential cooled each from a melt, at 10 K/ps from 1,900 to 700 K, at no pressure. 1 more of this film's cells was dropped for beginning to crystallise. r²SCAN relaxed the cells to zero pressure, though a cube keeps a shear stress of about 1 GPa, and aged them: it put a vacancy (neutral, and +2) or a proton at each O, or a hydride beside each metal atom, relaxed, undid that and relaxed again, and kept any form that was over 0.04 eV lower with no O–O or metal–metal bond. A wider search can still find lower ones. A sputtered or ALD film isn't made so, and its structure may differ.", "known_errors": "At 30 sites of ten such defects in three compositions, r²SCAN's search was repeated with up to twice the starts and other random shakes. Of their 55 forms, 51 kept their energy within 0.05 eV. The other four differed by 0.3 to 0.5 eV (20 to 35% of r²SCAN's mean gap), two each way, so a search can miss a lower form. In cells four times as large, relaxed again in r²SCAN at the lower cutoff and with no new search, 55 formation energies moved by 0.13 eV, and 39 levels by 0.12 (root mean squares; both about 9% of that gap). Those of charged added O, of two holes and of two trapped electrons moved by up to 0.5. At the same structures, 16 r²SCAN levels differed in VASP by 0.04 eV, and 47 formation energies by 0.08 (root mean squares; 3 and 6% of that gap).", "lab_check": "No energy or level of this defect in an amorphous film was compared with a measurement, so those and their trends with composition are unchecked. In crystals, the enthalpies of making ZnF₂ and GaF₃ from their metals' oxides and F₂, with O₂ given off, were compared with measured ones, at 298 K and with r²SCAN's harmonic modes. HSE06's were 2.5% off (0.05 eV for each F; a root mean square), within our bar of 0.2 eV, r²SCAN's and DD-PBE0's 3%, and HISS's 6%. HSE06's gap of amorphous InGaZnO₄ is 21% under measured ones, and DD-PBE0's and HISS's are 8 to 9% over.", "cell": {"atoms": "In24 Zn48 O84", "side_Å": 12.48, "film's_density_g/cm³": 6.17}, "site": "cell 5, site 74, an O that was chosen at random, apart from its cell's others", "cell's_gap_eV": {"r²SCAN": 0.97, "HSE06": 2.05, "DD-PBE0": 2.73, "HISS": 2.95, "HSE06, relaxed": 2.1}, "calculated_static_permittivity_in_the_correction": 14.1, "charges": [{"charge": "−1", "starting_structures": "45", "it_is": "a fluoride ion", "its_anions": [{"atom": "F", "its_metals_(and_how_many_O_each_has)": "Zn at 2.03 Å (3 O), In at 2.33 Å (4 O), In at 2.36 Å (5 O)", "Bader_charge_e": -0.82}], "from_the_chosen_site_Å": 2.5, "film's_change": {"furthest_move": "O by 0.42 Å", "bonds_broken": "1 In–O", "bonds_made": "1 In–O"}, "atoms_within_3.5_Å_xyz": "F 0.00 0.00 0.00; Zn 0.97 -0.93 1.53; In -2.06 -0.13 1.08; In -0.13 2.02 -1.21; Zn -1.45 -1.20 -1.78; O -0.39 0.32 -2.55; O -1.98 1.70 0.09; O -0.58 -0.45 2.57; O -2.03 -1.89 0.01; O 2.47 0.21 1.31; O 1.97 1.50 -1.44; Zn 2.86 0.03 -0.55; O 0.76 -2.74 0.88; O 2.18 -1.36 -1.73; Zn 1.00 -2.78 -1.03; O 0.45 3.12 0.54; Zn 1.46 0.10 -2.90; Zn 1.96 2.24 1.46", "its_own_atoms'_wavenumbers_cm⁻¹": [382, 273, 187], "formation_energy_eV": {"r²SCAN": -2.85, "HSE06": -2.8, "DD-PBE0": -3.12, "HISS": -3.55, "HSE06, relaxed": -2.83}, "of_which_the_images'_correction_in_r²SCAN_eV": 0.09, "to_add_for_a_free_energy_eV": {"against": "1 bar of F₂", "100 °C": 0.32, "250 °C": 0.44}}], "note_on_the_runs": "A run of rough relaxations has up to four, with the time of all and the steps of the longest.", "run_times": ["rough r²SCAN relaxations of a search, in our DFT code, 13 runs (156 to 157 atoms): 53 to 748 s each on 4 vCPUs (AMD EPYC, Intel Xeon).", "relaxations with a learned potential, and not DFT (157 atoms): 5 s on one shared H100.", "r²SCAN relaxation and single point, in our DFT code (157 atoms): 157 s on 8 vCPUs (AMD EPYC).", "single points in HSE06, DD-PBE0, HISS, with the search for lower states, in our DFT code (157 atoms): 2,309 s on 16 vCPUs (Intel Xeon).", "HSE06 relaxation and single point, in our DFT code (157 atoms): 1,348 s on 16 vCPUs (Intel Xeon).", "r²SCAN force constants by finite differences, in our DFT code, 2 runs (156 to 157 atoms): 154 to 160 s each on 8 vCPUs (AMD EPYC).", "the molecule F₂ in each method, with its modes, in our DFT code (2 atoms): 186 s on 8 vCPUs (AMD EPYC).", "rough r²SCAN relaxations of a search, in our DFT code (156 atoms): 45 s on 8 vCPUs (AMD EPYC).", "r²SCAN relaxation and single point, in our DFT code (156 atoms): 11 s on one H200.", "single points in HSE06, DD-PBE0, HISS, with the search for lower states, in our DFT code (156 atoms): 35 s on one H200.", "HSE06 relaxation and single point, in our DFT code (156 atoms): 19 s on one H200.", "single points in r²SCAN, HSE06, DD-PBE0, HISS, with the search for lower states, in our DFT code (156 atoms): 94 s on one H200.", "single points in HSE06, with the search for lower states, in our DFT code (156 atoms): 32 s on one H200."]}